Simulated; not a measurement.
{"formula": "MnHClF2", "space_group": "P2_1/m", "property": "refractive index and optical absorption", "method": {"name": "r²SCAN+U+rVV10 by independent particles, moved to HSE06's gap, without excitons, local fields, phonons or spin–orbit coupling", "program": "dft", "known_error": "We have no test on magnets, and in our tests on 54 other crystals with direct gaps over 1.2 eV, it missed the refractive index measured below the gap by 3% on average."}, "notes": ["In a magnet one shift for all transitions is crude, and those within an ion's own shell, which colour many such crystals, are missing. Its magnetic order, with its orbitals, has less symmetry than the given structure, and so adds to any difference between polarisations. Domains, or warmth, would average that part out. Local fields would lower the index and the absorption most for light polarised perpendicular to its layers. In our tests on four layered semiconductors, that index less the one within the layers was 0.2 to 0.6 too high, so a large birefringence may be half the real one, and a small one many times too small or of the wrong sign.", "The onsets share the error of HSE06's gap. We have no test on such salts of divalent manganese, and in our tests on ten ionic halides without moments, to which it gave 4 to 6 eV, HSE06 was 1.1 to 2.6 eV narrower than the measured band gap.", "The remaining notes are on the crystal's structure and ground state.", "In our tests on five chlorides and bromides, the gap in r²SCAN with a U was up to 1.5 eV too narrow. We have tested no fluoride, whose gap may be several eV too narrow.", "r²SCAN+U+rVV10 can choose the wrong magnetic order, or give one to a crystal that really has none."], "caution": "The crystal's structure or ground state is in some doubt; see the notes after the results.", "structure": {"cell": {"a": 5.81, "b": 3.641, "c": 7.962, "beta": 127.75}, "sites": [["Mn", "2e", 0.2985, 0.25, 0.229], ["H", "2e", 0.6834, 0.25, 0.0789], ["Cl", "2e", 0.8053, 0.25, 0.6024], ["F", "2e", 0.6068, 0.25, 0.1608], ["F", "2e", 0.815, 0.25, -0.0215]], "relaxed_in": "r²SCAN+U+rVV10 (U = 1.7 eV on Mn)", "starting_structure": "a calculated one from the Alexandria database"}, "values": {"refractive_index_at_long_wavelengths": 1.64, "electronic_permittivity": 2.7, "refractive_index_at_589_nm": 1.66, "refractive_index_at_589_nm_by_polarisation": {"perpendicular to the bc plane": 1.64, "along b": 1.66, "along c": 1.68}, "birefringence_at_long_wavelengths": 0.035, "birefringence_at_589_nm": 0.035, "abbe_number": 51, "onset_of_direct_absorption_at_1_per_μm_eV": 6.05, "onset_above_band_gap_eV": 0.28, "onset_of_direct_absorption_at_10_per_μm_eV": 6.3, "direct_absorption_at_589_nm_per_μm": 0, "efficiency_of_an_ideal_solar_cell_0.5_μm_thick_by_direct_absorption_percent": 0.0}, "ground_state": {"method": "r²SCAN+U+rVV10", "program": "dft", "energy_above_hull_meV_per_atom": 49, "magnetic_order": "antiferromagnetic"}, "notes_on_the_results": {"notes": ["Every transition is moved up by 0.97 eV, which makes the least direct gap 5.83 eV, as in HSE06. The band gap in HSE06 is 5.76 eV, and without phonons nothing is absorbed between the two.", "The transition across r²SCAN+U+rVV10's least direct gap is weak: its Kane energy 2|p|²/m is 0.51 eV, as a mean over polarisations. The first transition at that point whose mean Kane energy is 1 eV or more lies 1.56 eV higher.", "Some polarisation reaches 1 per μm at 5.89 eV, and at 6.11 eV all of them do, a spread of 0.22 eV. The first polarisation lies along b and the last at 35° from c, 60° apart.", "Up to 13 eV, the mean ε₂, smoothed by 0.1 eV, has peaks of 0.86 at 6.8 eV, 2.5 at 8.1 eV and 3.0 at 11.2 eV.", "The remaining notes are on the crystal's structure and ground state.", "The crystal's relaxation moved far from the starting structure."]}, "run_times": {"this_property": ["HSE06 single point with band energies (20 atoms, 24 k-points, bands at 5 k-points, spin-polarised): 39 s on 16 vCPUs (Intel Xeon).", "r²SCAN+U+rVV10 single point with independent-particle optics (20 atoms, 150 k-points, 75-point k-mesh for the optics, 153 bands, k·p interpolation between the k-points, spin-polarised): 94 s on 16 vCPUs (Intel Xeon).", "r²SCAN+U+rVV10 single point with independent-particle optics (20 atoms, 150 k-points, 1 k-point for the optics, 58 empty bands, spin-polarised): 44 s on 16 vCPUs (Intel Xeon).", "Together these used 47 vCPU-minutes."]}}